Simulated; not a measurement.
{"material": "amorphous B₄₆H₂₇N₂₇ at 2.744 g/cm³", "nominal_atomic_percent": {"B": 46.0, "H": 27.0, "N": 27.0}, "how_its_cells_were_made": "Learned potentials (NEPs) cooled 6 melts of about 122 atoms (starting temperature 4000 K) at 8.8 to 140 K/ps, at the stated density. Of several coolings of each, the amorphous one of lowest energy was annealed by the learned potential PET-MAD. The amorphous ones were 6 from NEP89. VASP, in r²SCAN+rVV10 without spin, then relaxed each glass's atoms at 0 K. Springs hindered gas molecules from forming while it was hot. The density is an input. So fast a quench leaves far more dangling bonds than a real film has, and the composition may really crystallise or unmix.", "cell": "Number 1 of 6. One cell's values scatter about the glass's.", "atoms_in_the_cell": {"B": 56, "H": 33, "N": 33}, "structure": {"method": "A learned potential's quench, last relaxed in r²SCAN+rVV10 by our DFT code.", "cubic_cell_side_angstrom": 8.734, "positions_angstrom": {"B": [[5.43, 4.77, 0.41], [6.05, 1.11, 1.27], [0.25, 6.21, 3.58], [5.39, 6.52, 7.26], [1.27, 5.24, 2.47], [7.31, 0.22, 2.07], [7.97, 2.87, 1.74], [2.69, 1.74, 5.94], [5.0, 3.25, 0.6], [6.64, 2.83, 0.71], [5.38, 5.81, 5.17], [5.72, 1.89, 8.54], [0.21, 3.99, 4.26], [5.14, 0.88, 7.35], [8.23, 6.62, 1.33], [7.64, 4.24, 2.63], [7.41, 8.47, 7.86], [4.34, 2.58, 8.0], [3.2, 3.95, 6.6], [8.73, 4.87, 8.3], [5.81, 8.03, 7.76], [8.1, 3.45, 0.18], [8.16, 0.98, 7.02], [6.42, 1.57, 4.64], [7.05, 2.78, 7.72], [2.17, 4.57, 0.31], [0.22, 5.62, 6.04], [5.6, 8.07, 4.34], [3.73, 5.27, 2.47], [5.08, 0.28, 0.19], [6.61, 8.39, 0.57], [0.66, 2.54, 0.78], [0.81, 3.18, 6.7], [4.39, 2.94, 3.98], [2.94, 0.43, 1.25], [3.32, 2.85, 1.79], [8.33, 7.21, 7.66], [0.2, 1.47, 2.09], [0.01, 2.26, 7.84], [5.01, 5.91, 1.55], [0.82, 0.98, 0.18], [4.94, 0.97, 2.53], [0.12, 1.61, 4.54], [2.61, 3.63, 4.06], [6.05, 4.02, 6.88], [2.47, 1.15, 3.54], [8.6, 7.94, 5.29], [2.76, 2.3, 8.27], [3.67, 5.79, 4.92], [2.38, 6.9, 0.9], [5.78, 7.03, 2.53], [3.18, 8.15, 5.45], [2.42, 8.62, 7.73], [6.51, 0.29, 6.61], [2.91, 6.35, 7.28], [3.42, 7.61, 3.09]], "H": [[4.77, 2.74, 6.03], [5.78, 6.67, 6.1], [1.57, 6.15, 3.3], [6.53, 2.39, 5.48], [4.2, 6.64, 7.35], [7.28, 5.04, 5.46], [4.75, 3.69, 4.74], [1.0, 4.8, 0.3], [6.9, 5.58, 8.1], [1.91, 4.89, 5.39], [0.42, 8.63, 0.29], [7.66, 1.73, 4.06], [6.29, 4.01, 4.76], [4.42, 1.08, 6.48], [7.98, 2.98, 5.64], [7.07, 6.66, 4.26], [0.47, 7.33, 1.5], [1.19, 3.11, 2.73], [6.07, 2.63, 2.97], [3.87, 4.9, 8.25], [1.75, 8.07, 4.04], [6.13, 5.4, 1.34], [6.49, 4.48, 2.88], [4.42, 8.17, 5.44], [8.51, 0.33, 1.68], [1.87, 6.65, 5.54], [7.16, 0.44, 3.18], [1.08, 0.53, 5.98], [4.1, 8.58, 0.66], [4.65, 2.88, 1.64], [4.75, 6.65, 0.65], [0.18, 8.33, 3.3], [7.79, 3.76, 3.78]], "N": [[2.69, 8.47, 4.08], [8.7, 6.97, 6.33], [4.63, 3.41, 6.77], [0.97, 1.35, 3.33], [6.08, 6.67, 4.1], [4.9, 8.28, 3.05], [2.84, 4.52, 5.24], [0.07, 0.61, 5.68], [7.02, 7.5, 1.72], [2.56, 0.36, 6.38], [8.48, 5.48, 2.32], [3.63, 3.77, 2.94], [2.34, 7.27, 8.21], [1.34, 3.93, 3.3], [0.2, 2.93, 5.27], [3.37, 1.41, 2.25], [0.05, 7.58, 3.95], [6.37, 0.23, 5.14], [2.19, 3.13, 0.73], [2.84, 6.73, 5.83], [2.38, 5.5, 1.45], [2.32, 0.92, 8.71], [2.71, 7.89, 1.8], [2.29, 2.77, 6.86], [8.28, 6.2, 8.63], [5.48, 2.01, 3.54], [3.0, 2.17, 4.55], [0.14, 5.33, 4.7], [3.43, 6.21, 3.53], [0.47, 4.62, 6.96], [2.97, 4.94, 7.77], [5.94, 5.23, 7.82], [6.33, 4.67, 5.52]]}}, "density": {"method": "It's an input.", "g_per_cm3": 2.74}, "pressure": {"method": "The static pressure at that density, in r²SCAN+rVV10 by our DFT code.", "known_error": "It was within 1.5 GPa of VASP's in 19 films. It depends on the quench, and isn't a prediction of a deposited film's stress.", "caution": "Some of these results are doubtful; see the notes after them.", "gpa": 31.9, "notes_on_the_results": {"caution": ["At this density the quenched network is strongly compressed, so the values below aren't those of a film that is free of stress."]}}, "thermal_conductivity": {"method": "Calculated by the harmonic theory of Allen and Feldman, in r²SCAN+rVV10 without spin, by our plane-wave PAW DFT code. That relaxed the cell's atoms again at its volume, to 0.003 eV/Å, and found its force constants by perturbation theory, at 500 eV and the k-point (¼, ¼, ¼). They were interpolated to 4×4×4 wavevectors, with the long-ranged forces of the Born charges. A mode's diffusivity sums its couplings to the others by the heat flux, and we gave that sum's delta function a Gaussian's standard deviation of 2.6 meV, which is four spacings of the lower half of the modes. The modes have Bose–Einstein statistics, and the structure is frozen at every temperature. Anharmonicity, the long free paths of sound waves, any electrons' heat and a film's interfaces are left out.", "known_error": "It failed its check, and can read far too low. For 17 films of silicon nitride, silicon and carbon at room temperature, it gave a median 0.7 of the measured value, and 0.4 to 1.0 for eight in ten. It told them apart no better than one constant does. Hydrogenated silicon came out at a third of the measured value, and a bulk diamond-like carbon at under a tenth. Three carbon films read 0.8 to 1.5 at room temperature, and 0.4 to 0.9 at 100 K.", "cautions": ["Some of these results are doubtful; see the notes after them."], "at_300_k_w_per_m_k": 1.93, "along_x_y_and_z_at_300_k_w_per_m_k": [1.3, 2.27, 2.23], "by_temperature_w_per_m_k": {"100 K": 0.488, "150 K": 0.895, "200 K": 1.29, "250 K": 1.64, "300 K": 1.93, "400 K": 2.38, "500 K": 2.67, "600 K": 2.87}, "notes_on_the_results": {"cautions": ["In this cell, halving or doubling the Gaussian changes the value at 300 K by 13%.", "In this cell, halving or doubling the Gaussian changes the value at 100 K by 37%."]}}, "dielectric_response": {"method": "Perturbation theory in r²SCAN+rVV10 by our DFT code, on a shifted 2×2×2 mesh, with the ions' part from the harmonic modes at Γ. One soft mode can dominate that part in a cell.", "known_error": "These weren't checked against measurements, and defect levels in a quenched cell's gap can inflate them. In 16 cells the electronic constant was a median 7% above that of a method in VASP, and the static one 11%.", "electronic_dielectric_constant": 6.52, "static_dielectric_constant": 9.78, "mean_born_charges_e": {"B": 1.24, "H": 0.03, "N": -2.14}}, "run_times": ["r²SCAN+rVV10 relaxation, perturbation theory with a field and Allen–Feldman sums in our DFT code (122 atoms): 393 s on 16 vCPUs (AMD EPYC)."]}